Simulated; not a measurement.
{"formula": "NaNiIrF6", "space_group": "P-31c", "property": "relaxed structure and formation energy", "method": {"name": "r²SCAN+U (U = 2.4 eV on Ni)", "program": "our DFT code", "known_error": "On oxides and halides with a U in our tests, it missed measured formation enthalpies by 0.03 eV per atom and volumes by 1% on average. Its competing phases and elements may have used any of our builds. Put on one zero, their energies agreed within 0.13 meV per atom in nine of ten, but about one magnetic run in fifty ended in another state."}, "notes": ["A learned potential took the relaxation's first steps, and DFT finished it. No distortion of lower symmetry was looked for, except any that an order of spins or orbitals brings, so the crystal may be unstable against one.", "The values with spin–orbit coupling rest on a further run, with no atom moved and the spins started along c. All the others leave it out. In our tests on six compounds, our DFT code and VASP differed by 0.01 eV per atom on average in the coupling's effect on the formation energy.", "The hull is built from a list of measured and predicted phases of these elements, in the same method. Most of those were relaxed by a learned potential and then loosely by DFT, which in a few left the potential's cell as it was.", "The energies of the metals with a U, and of O₂, F₂ and Cl₂, each have a shift that is fitted to measured formation enthalpies.", "In our tests on fluorides of Cr and Co, the method favoured the metal's higher valence by about 0.2 eV per metal atom, which bears on the energy above the hull.", "The formation energy is relative to bcc Na, Ni's fitted energy, fcc Ir and F₂'s fitted energy.", "Our list of phases has no other structure of this formula, so none was compared.", "In our tests on five chlorides and bromides, the gap in r²SCAN with a U was up to 1.5 eV too narrow. We have tested no fluoride, whose gap may be several eV too narrow.", "With spin–orbit coupling a gap in r²SCAN+U is usually too narrow, so it needn't be nearer the real one than the gap without.", "r²SCAN+U can choose the wrong magnetic order, or give one to a crystal that really has none."], "caution": "Some of these results are doubtful; see the notes after them.", "structure": {"cell": {"a": 5.309, "c": 9.518}, "sites": [["Na", "2b", 0, 0, 0], ["Ni", "2c", "1/3", "2/3", 0.25], ["Ir", "2d", "2/3", "1/3", 0.25], ["F", "12i", -0.0001, 0.351, 0.6401]], "relaxed_in": "r²SCAN+U (U = 2.4 eV on Ni)", "before_relaxation": {"source": "a calculated one from the Alexandria database", "space_group": "P-31c", "cell": {"a": 5.382, "c": 9.677}, "sites": [["Na", "2b", 0, 0, 0], ["Ni", "2c", "1/3", "2/3", 0.25], ["Ir", "2d", "2/3", "1/3", 0.25], ["F", "12i", 0.0003, 0.3523, 0.6409]]}}, "values": {"formation_energy_eV_per_atom": -2.147, "energy_above_hull_meV_per_atom": 40, "band_gap_eV": 2.85, "gap_is_direct": false, "least_direct_gap_eV": 2.86, "density_g_per_cm3": 5.54, "volume_Å3_per_atom": 12.91, "magnetic_order": "ferromagnetic", "kind_of_order_is_decided_in_this_method": false, "net_moment_μB_per_formula_unit": 2.0, "formation_energy_with_spin_orbit_eV_per_atom": -2.159, "band_gap_with_spin_orbit_eV": 2.51, "dimensions_of_bonding": 3, "is_polar": false, "nearest_neighbours_Å": {"Ir–F": 2.02, "Ni–F": 2.02, "Na–F": 2.29}, "neighbours": {"Na": "6 F at 2.29 Å [NaF₆ octahedron]", "Ni": "6 F at 2.02 Å [NiF₆ octahedron, angles 81 to 96°]", "Ir": "6 F at 2.02 Å [IrF₆ octahedron, angles 81 to 96°]", "F": "1 Ni at 2.02 Å, 1 Ir at 2.02 Å (Ni–F–Ir 99°) and 1 Na at 2.29 Å"}, "shortest_distances_of_other_pairs_Å": {"Ni–Ir": 3.07, "Na–Ni": 3.88, "Na–Ir": 3.88}, "lowest_mixture_of_other_formulas": [{"formula": "Na2IrF6", "space_group": "P4_2/mnm", "share_of_atoms": 0.5, "formation_energy_eV_per_atom": -2.366, "structure_is_from": "OQMD"}, {"formula": "NiF2", "space_group": "P4_2/mnm", "share_of_atoms": 0.25, "formation_energy_eV_per_atom": -2.309, "structure_is_from": "the Materials Project"}, {"formula": "NiIrF6", "space_group": "R-3", "share_of_atoms": 0.222, "formation_energy_eV_per_atom": -1.918, "structure_is_by_analogy": true}, {"formula": "Ir", "share_of_atoms": 0.028}], "energy_above_that_mixture_meV_per_atom": 40}, "notes_on_the_results": {"notes": ["The lowest orders that were compared lie within 1 meV per magnetic atom of each other, so in this method the crystal would order only below about 10 K, if at all, unless other pairs of spins couple more strongly.", "Through its 6 F, Na shares corners with 6 Ni and 6 Ir. Through its 6 F, Ni shares edges with 3 Ir, and corners with 6 Na. Through its 6 F, Ir shares edges with 3 Ni, and corners with 6 Na.", "The magnetic order is undecided, since the lowest states are too close to rank with confidence.", "The gap depends on the order: in r²SCAN+U and on the same k-points, another state, with opposed spins and no net moment, has a gap that is 0.08 eV wider.", "Occupations of the d shells' natural orbitals, out of 1 for each spin, with U = 2.4 eV on Ni: Ni, majority 1.00 × 5 and minority 1.00 × 3, 0.10 × 2.", "The band gap runs from the top of the valence bands at M in the majority spin to the bottom of the conduction bands at a point near k = (0.64, −0.32, 0.31) in the other. The least direct gap within one spin lies at a point near k = (0.64, −0.32, 0.31). Here k is in the reciprocal axes of the conventional cell."]}, "run_times": {"relaxation_and_ground_state": ["The learned potential PET-OMat, first guess at the structure, which DFT may not use (18 atoms): 9 s on 4 vCPUs (Intel Xeon).", "Our DFT code, r²SCAN+U single point, 6 runs (18 atoms): from 13 s (48 k-points, light settings) to 26 s (48 k-points, spin-polarised) on 4 vCPUs (Intel Xeon), summing to 2.0 min.", "Our DFT code, r²SCAN+U single point, 6 runs (spin-polarised): from 15 s (36 atoms, 50 k-points, light settings) to 37 s (36 atoms, 48 k-points, light settings) on 16 vCPUs, summing to 2.3 min.", "Our DFT code, r²SCAN+U relaxation (18 atoms, 48 k-points, spin-polarised, 6 steps): 11 s on 16 vCPUs (Intel Xeon).", "Our DFT code, r²SCAN+U single point with band energies, 3 runs (18 atoms, 196 k-points, spin-polarised): from 15 s (bands at 42 k-points) to 22 s (bands at 55 k-points) on 16 vCPUs (Intel Xeon), summing to 54 s.", "Our DFT code, r²SCAN+U single point with band energies (18 atoms, 32 k-points, bands at 13 k-points, spin-polarised): 22 s on 4 vCPUs (Intel Xeon).", "Our DFT code, r²SCAN+U+SOC single point with band energies, 2 runs (18 atoms, 32 k-points): 14 s (with a search for the band edges over many further k-points) and 29 s (bands at 13 k-points) on 16 vCPUs (Intel Xeon).", "Together these used 76 vCPU-minutes."]}}